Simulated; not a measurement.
{"fragment": "AlH(CH3)", "formula": "AlCH4", "covered_by": "PF3*, 2 in the cell, or 1.9 a nm²", "face": "RuAl(100)", "about": "Part of a network of reactions for the thermal atomic layer deposition of RuAl on itself. The slab was cut from the crystal at rev-vdW-DF2's lattice (a = 2.993 Å), and is 8.8 Å thick, with its lowest 57% of atoms held and Al outermost. In rev-vdW-DF2 it had the lowest surface energy of 8 endings of 5 low-index faces that aren't polar, each in its smallest cell, at chemical potentials midway between those of the film's equilibria with its two neighbouring solids. In rev-vdW-DF2's tests of this slab with Cl, CO and an adatom, a finer k-mesh than the energies' moved an energy of adsorption by up to 0.02 eV (0.9%), a wider cell (where the site was the same) by 0.02 eV (0.9%), and more held layers by 0.02 eV (1.2%), where the percentages are of those energies' mean size.", "method": "Plane-wave PAW DFT in our DFT code. rev-vdW-DF2 made the structures and vibrations, from starts that learned potentials proposed, and r²SCAN+rVV10, optB88-vdW and RPBE are single points on those structures. optB88-vdW is close kin to rev-vdW-DF2, so their agreement shows little. RPBE has no dispersion, so it binds large fragments too weakly, to the slab and to each other. A star marks what is adsorbed. Energies are electronic, with no zero-point energy unless they say so. PET-MAD ran with D3 dispersion. The slab is Al48Ru36, with its lowest 48 atoms held, in a cell of 1.07 nm² by 25 Å, with a dipole correction. Its k-mesh is 2×2 shifted for structures and 3×3 for energies, which are extrapolated from a Gaussian smearing of 0.2 eV. Each energy had a search for lower electronic states. rev-vdW-DF2's also tested for a magnet, and the other methods have spin only where it found one. In a bond or a structure the slab's atoms are marked (s) and the layer's (l), and z is from the slab's highest atom under the layer alone. Atoms count as bonded within 1.22 times the sum of their covalent radii plus 0.1 Å, and hollows of different stacking aren't told apart. Wavenumbers are with the slab held still, so by the reduced mass the stretch of a bond to one of its atoms is too low, by up to about half where that atom is much the lighter. The layer is held still too, so the stretch of a heavy atom's bond to one of its light atoms can be several times too low. The layer's copies are spectators, and whatever the equation names is added to them. Every structure has that same count, which stay whole on the slab but are arranged anew, and its energy is taken against the layer alone, as its own search arranged it, which needn't be the lowest way. What is added can squeeze the spectators into the rest of a small cell, which can cost more than on a wide face at this coverage. Only a metal atom that is added, bare or in a complex, may bond to spectators, and not if one of its ligands is their like. Any other bond to one counts as another species, and so as another step. Whether such a layer would form, or last at a process's temperature, isn't tested here.", "the_layer_alone_in_rev-vdW-DF2": {"copies_by_their_bonds": {"F to 1 Al (×2); P to 4 Al": 2}}, "known_errors": ["Against 9 binding energies of H, O and small molecules on Ru, Rh and Ir, derived from measurements, the mean absolute error was 0.33 eV (29% of the mean size) in rev-vdW-DF2, 0.49 (43%) in r²SCAN+rVV10, 0.33 (29%) in optB88-vdW and 0.29 (25%) in RPBE. In rev-vdW-DF2, all of them were too strong. RPBE's error is mostly that of NH₃ and two alkanes, which it binds too weakly or not at all. In rev-vdW-DF2, 7 differences between them of over 0.2 eV (0.61 on average) were 25% off, and 100% had the right sign. So rev-vdW-DF2 missed our pass mark (0.2 eV and 25%, with differences under 50% off and 85% right in sign). Trends between faces are barely tested. No measured case had a halogen, a precursor or a large ligand, or was on Mo or a compound.", "In all 26 whole reactions that were checked against tabulated enthalpies (of metal halides, carbonyls and RuO₄), all four methods put the way from the gaseous precursor to the film too far uphill, by a mean 1.6 to 1.9 eV a molecule (47% to 57% of the mean size). Their spread doesn't show this error, and how it's shared among the steps is unknown.", "That check is of clean faces. Among spectators only two values were checked, water's binding among O on Ru and CO's barrier to burning among O on Rh (with 0.44 of a layer, against the measured 0.5), and the mean absolute error was 0.18 eV (20% of the mean size) in rev-vdW-DF2, 0.33 (37%) in r²SCAN+rVV10, 0.18 (21%) in optB88-vdW and 0.27 (30%) in RPBE. These are too few for a pass.", "A lower arrangement may exist. A fragment that is no step's reactant has seldom had such a start.", "Of 161 random states and tops on covered faces, a search twice as long from another seed found one lower by over 0.1 eV for 29 (18%), by 1.12 eV at most, and only a higher one for 25. It found one for 1 of the 2 that had none.", "In 14 random cases with no spin in the narrower cells, VASP's r²SCAN+rVV10 gave the saddles' heights over their two ends within 0.008 eV of this program's on average (1.0% of their mean size), and 0.04 eV at worst."], "search": "The learned potential PET-MAD relaxed 68 starts, and then 32 changes to the lowest. Some were set aside, as a spectator broke up (33 starts); it broke up (3 starts). Another learned potential relaxed the lowest again. DFT relaxed 4 of the proposed structures.", "reaction": "Al(solid) + CH4(g) → AlH(CH3)*", "its_energy_eV": {"covered": {"rev-vdW-DF2": -0.16, "r²SCAN+rVV10": -0.18, "optB88-vdW": -0.33, "RPBE": 0.26, "range": "0.59 eV, 254% of their mean size (0.17 eV without RPBE)", "signs": "differ, but only by RPBE's"}, "clean": {"rev-vdW-DF2": 0.2, "r²SCAN+rVV10": 0.22, "optB88-vdW": 0.05, "RPBE": 0.54}}, "rise_from_the_clean_face_eV": {"rev-vdW-DF2": -0.36, "r²SCAN+rVV10": -0.4, "optB88-vdW": -0.38, "RPBE": -0.28, "range": "0.12 eV, 34% of their mean size (0.04 eV without RPBE)", "signs": "agree"}, "in_rev-vdW-DF2": {"bonded": "Al to 4 Al and 1 Ru; H to 1 Al", "bonded_on_the_clean_face": "Al to 4 Al and 1 Ru; H to 1 Al", "bonds_to_the_slab_Å": {"Al1–Ru(s)": [2.48], "Al1–Al(s)": [2.58, 2.82, 2.9, 3.06], "H6–Al(s)": [1.75]}, "own_bonds_Å": {"Al1–C2": 1.96, "C2–H3": 1.1, "C2–H4": 1.1, "C2–H5": 1.1, "Al1–H6": 1.78}, "bader_charge_e": 0.37, "bader_charges_e": {"Al1": 1.9, "C2": -0.74, "H3": 0.02, "H4": 0.03, "H5": 0.03, "H6": -0.85}, "work_function_eV": {"the_layer_alone": 5.1, "with_it": 4.95}, "wavenumbers_cm-1": "61 71 109 161 223 234 576 624 641 653 1173 1209 1338 1389 1392 2935 3007 3028", "to_the_nearest_spectators_Å": ["H4–P(l) 3.25", "Al1–P(l) 4.22"], "structure_Å": "Al1 0.00 0.00 1.58; C2 0.04 -0.68 3.41; H3 -0.93 -0.49 3.91; H4 0.25 -1.76 3.45; H5 0.81 -0.15 3.98; H6 -0.35 1.73 1.74; Ru(s) 0.05 -0.30 -0.88; Al(s) 0.50 -2.58 0.02; Al(s) -0.44 2.01 0.02; Al(s) 2.34 0.15 0.01; Al(s) -2.23 -0.74 -0.12; P(l) 0.85 -4.47 1.78; P(l) 4.18 0.57 1.79"}, "run_times": ["a search for a fragment's layers with the learned potential PET-MAD (100 atoms): 693 s on 16 vCPUs (AMD EPYC).", "anneals by molecular dynamics, and relaxations with a learned potential, and not DFT (92 atoms): 126 s on one shared H100.", "relaxations with a learned potential, and not DFT, 2 runs (92 to 98 atoms): 1 to 3 s each on one shared H100.", "rev-vdW-DF2 relaxation of a slab in our DFT code, 9 runs (92 to 98 atoms): 71 to 491 s each on 16 vCPUs (AMD EPYC, Intel Xeon).", "rev-vdW-DF2 single point on a slab in our DFT code, with a search for lower electronic states, 3 runs (92 to 98 atoms): 28 to 825 s each on 16 vCPUs (AMD EPYC, Intel Xeon).", "a search for a fragment's poses with the learned potential PET-MAD (90 atoms): 151 s on 16 vCPUs (AMD EPYC).", "a search for a fragment's poses among spectators with the learned potential PET-MAD (98 atoms): 476 s on 16 vCPUs (Intel Xeon).", "r²SCAN+rVV10 single point on a slab in our DFT code, with a search for lower electronic states, 2 runs (92 to 98 atoms): 206 to 222 s each on 16 vCPUs (AMD EPYC, Intel Xeon).", "optB88-vdW single point on a slab in our DFT code, with a search for lower electronic states, 2 runs (92 to 98 atoms): 43 to 58 s each on 16 vCPUs (AMD EPYC).", "RPBE single point on a slab in our DFT code, with a search for lower electronic states, 2 runs (92 to 98 atoms): 41 to 98 s each on 16 vCPUs (AMD EPYC, Intel Xeon).", "rev-vdW-DF2 force constants of an adsorbate by finite differences in our DFT code (98 atoms): 488 s on 16 vCPUs (AMD EPYC)."]}